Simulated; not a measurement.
{"formula": "K2Zn(CN)4", "space_group": "Fd-3m", "property": "the elastic constants, and the bulk, shear and Young's moduli", "method": {"name": "small strains, starting from the crystal as relaxed in r²SCAN+rVV10", "program": "our DFT code", "run_in": "r²SCAN+rVV10", "as_run": ["Our DFT code strained the relaxed crystal, in r²SCAN+rVV10."], "in_general": "The cell is strained slightly along each independent direction, its atoms are relaxed, and the elastic constants are read from the stresses, in the ground state's own method and magnetic order. The moduli are Hill's means for a dense polycrystal at 0 K. They say how a perfect crystal gives at first, and nothing of when it yields or breaks. Our DFT code, VASP or ABINIT gives the forces and stresses, and our own scripts fit the constants to them. Outside our DFT code they also relax the atoms, and they correct VASP's stress for its cutoff."}, "notes": ["Our DFT code strained the relaxed crystal, in r²SCAN+rVV10."], "structure": {"origin_choice": 2, "cell": {"a": 12.407}, "sites": [["K", "16c", 0, 0, 0], ["Zn", "8b", 0.375, 0.375, 0.375], ["C", "32e", 0.2824, 0.2824, 0.2824], ["N", "32e", 0.2283, 0.2283, 0.2283]], "relaxed_in": "r²SCAN+rVV10", "starting_structure": "a calculated one from the Materials Project"}, "values": {"bulk_modulus_in_GPa": 21, "shear_modulus_in_GPa": 4, "Young's_modulus_in_GPa": 11}, "notes_on_the_results": {"notes": ["Elastic constants in GPa (atoms relaxed under strains of about 1%): C₁₁ = 27.8, C₁₂ = 17.1, C₄₄ = 3.0.", "A polycrystal, by Hill's mean: bulk modulus 20.7 GPa, shear modulus 3.8 GPa, Young's modulus 10.7 GPa, Poisson's ratio 0.41."]}, "run_times": {"this_calculation": ["Our DFT code, r²SCAN+rVV10 relaxation in a fixed cell for the elastic constants, 3 runs (22 atoms, 4×4×4 k-mesh): from 6 s (1 step) to 13 s (5 steps) on 16 vCPUs (AMD EPYC), summing to 31 s."]}}